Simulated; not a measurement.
{"formula": "K2LiRuF6", "space_group": "I4/mmm", "property": "refractive index and optical absorption", "method": {"name": "r²SCAN by independent particles, moved to HSE06's gap, without excitons, local fields, phonons or spin–orbit coupling", "program": "dft", "known_error": "We have no test on magnets, and in our tests on 54 other crystals with direct gaps over 1.2 eV, it missed the refractive index measured below the gap by 3% on average."}, "notes": ["The onsets share the error of HSE06's gap. In our one test on a magnet of a 4d or 5d metal HSE06's gap was about 2 eV wider than the measured one, and in 44 magnetic insulators of 3d metals it missed by 0.7 eV on average.", "The remaining notes are on the crystal's structure and ground state.", "r²SCAN can choose the wrong magnetic order, or give one to a crystal that really has none."], "caution": "Some of these results are doubtful; see the notes after them.", "structure": {"cell": {"a": 5.657, "c": 8.152}, "sites": [["K", "4d", 0, 0.5, 0.25], ["Li", "2a", 0, 0, 0], ["Ru", "2b", 0, 0, 0.5], ["F", "4e", 0, 0, 0.2492], ["F", "8h", 0.2527, 0.2527, 0]], "relaxed_in": "r²SCAN", "starting_structure": "a calculated one from the Open Quantum Materials Database"}, "values": {"refractive_index_at_long_wavelengths": 1.54, "electronic_permittivity": 2.38, "refractive_index_at_589_nm": 1.56, "refractive_index_at_589_nm_by_polarisation": {"across c": 1.56, "along c": 1.54}, "birefringence_at_long_wavelengths": 0.02, "birefringence_at_589_nm": 0.022, "abbe_number": null, "onset_of_direct_absorption_at_1_per_μm_eV": 4.06, "onset_above_band_gap_eV": 1.43, "onset_of_direct_absorption_at_10_per_μm_eV": 7.17, "direct_absorption_at_589_nm_per_μm": 0, "efficiency_of_an_ideal_solar_cell_0.5_μm_thick_by_direct_absorption_percent": 0.5}, "ground_state": {"method": "r²SCAN", "program": "dft", "energy_above_hull_meV_per_atom": 0, "magnetic_order": "antiferromagnetic"}, "notes_on_the_results": {"notes": ["Every transition is moved up by 1.85 eV, which makes the least direct gap 2.65 eV, as in HSE06. That is also its band gap, to within 0.02 eV.", "The transition across r²SCAN's least direct gap is forbidden or nearly so: its Kane energy 2|p|²/m is under 0.01 eV. No transition at that point up to 3.0 eV higher has a mean Kane energy of 1 eV.", "Direct absorption that is under 1 per μm, but can still matter in a thick piece, begins at the least direct gap of 2.65 eV.", "Some polarisation reaches 1 per μm at 4.06 eV, and each has done so by 4.57 eV. But they don't all reach it at once until 8.42 eV. By axis, it is first reached at 4.06 eV across c and 4.56 eV along c.", "Up to 10 eV, the mean ε₂, smoothed by 0.1 eV, has peaks of 0.17 at 4.1 eV and 1.4 at 7.3 eV.", "The mean index rises by 0.0100 from 656 to 486 nm, for an Abbe number of 55.5, which doesn't count, since the crystal absorbs at or near those wavelengths.", "Sunlight (AM1.5G) offers 4.7 mA/cm² above the band gap of 2.63 eV, of which a film 500 nm thick on a mirror, with no reflection at its front, absorbs 0.2. With only the radiative loss of a perfect absorber with that gap, a film's efficiency would be 0.5%. That is as uncertain as the absorption near the edge.", "The shift exceeds the gap that it corrects, so the strength of the absorption near the edge is uncertain. Where that absorption is strong, the index is uncertain too, even at long wavelengths. In a magnet one shift for all transitions is crude, and those within an ion's own shell, which colour many such crystals, are missing.", "The remaining notes are on the crystal's structure and ground state.", "The crystal's relaxation began in space group I4/m with 10 atoms in the primitive cell, and ended within 0.03 Å of the higher symmetry of space group I4/mmm.", "Without a U, the gap in r²SCAN of a compound with moments on an open d shell can be several times too narrow.", "The ground state leaves out spin–orbit coupling, which is strong on Ru, and can change or remove the moments, and with them the order and any gap."]}, "run_times": {"this_property": ["HSE06 single point with band energies (20 atoms, 30 k-points, bands at 7 k-points, spin-polarised): 24 s on 16 vCPUs (AMD EPYC).", "r²SCAN single point with independent-particle optics (20 atoms, 216 k-points, 147 bands, k·p interpolation between the k-points, spin-polarised): 93 s on 16 vCPUs (Intel Xeon).", "r²SCAN single point with independent-particle optics (20 atoms, 216 k-points, 1 k-point for the optics, 36 empty bands, spin-polarised): 60 s on 16 vCPUs (Intel Xeon).", "Together these used 47 vCPU-minutes."]}}